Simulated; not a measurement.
{"formula": "La4IrSn", "space_group": "P2_1/m", "property": "Bader charges", "method": {"name": "r²SCAN, with Bader's analysis of the density", "program": "our DFT code", "known_error": "In our tests on over 100 crystals, our DFT code's and VASP's mean charges of an element differed by 0.01 e in the median, and by about 0.3 e at most, in perchlorates, where our DFT code's match a calculation with all the electrons."}, "notes": ["Sites are numbered by element in the order of the structure's list, and are given only where an element's atoms differ by 0.05 e or more.", "A Bader charge is not an oxidation state: in a salt it's usually smaller, and in an alloy it also counts how the atoms share the space.", "Our own script averages the atoms' charges, and gives any maximum of the density on a bond between two like atoms of a non-metal or metalloid to those atoms.", "Electrons between the atoms, as in an electride, count as an atom's unless the density has a maximum there.", "The values leave out spin–orbit coupling."], "caution": "The crystal's structure or ground state is in some doubt; see the notes after the results.", "structure": {"cell": {"a": 6.484, "b": 7.209, "c": 8.413, "beta": 95.16}, "sites": [["La", "2e", 0.102, 0.25, 0.0671], ["La", "2e", 0.8426, 0.25, 0.6267], ["La", "4f", 0.3978, 0.5052, 0.7801], ["Ir", "2e", 0.6811, 0.25, 0.9392], ["Sn", "2e", 0.2868, 0.25, 0.4446]], "relaxed_in": "r²SCAN", "starting_structure": "a calculated one from the Alexandria database"}, "values": {"mean_charges_e": {"La": 1.05, "Ir": -2.3, "Sn": -1.89}, "charges_of_unlike_sites_e": {"La1": 1.0, "La2": 1.21, "La3": 0.99}, "mean_basin_volumes_Å3": {"La": 28.7, "Ir": 34.7, "Sn": 46.4}}, "ground_state": {"method": "r²SCAN", "program": "our DFT code", "energy_above_hull_meV_per_atom": 66, "magnetic_order": "antiferromagnetic"}, "notes_on_the_results": {"notes": ["The remaining notes are on the crystal's structure and ground state.", "DFT often gives a metal weak moments that the real one lacks, so this one's may not be real."]}, "run_times": {"this_property": ["Our DFT code, r²SCAN single point with Bader charges, 2 runs (12 atoms, 252 k-points, spin-polarised): 3.7 to 4.3 min each on 16 vCPUs."]}}